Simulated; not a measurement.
{"formula": "C4H8N2O3", "space_group": "P2_1/c", "property": "band gap", "method": {"name": "HSE06, without phonons or spin–orbit coupling, but for the values that name the coupling", "program": "dft", "known_error": "In our tests on crystals of molecules or rare-gas atoms, HSE06's gap was 2 to 4.6 eV narrower than our G₀W₀'s and 3.8 narrower than one measured band gap, though 0.3 above one edge of absorption."}, "notes": ["HSE06's band edges were sought on its k-mesh, at points where the ground state's bands lie at or near their edges, and where its own levels pointed to a narrower gap. So a place that symmetry doesn't fix is usually taken from those bands, and is only rough.", "Coordinates of k are in the reciprocal axes of the conventional cell."], "caution": "The crystal's structure or ground state is in some doubt; see the notes after the results.", "structure": {"cell": {"a": 7.758, "b": 9.462, "c": 7.675, "beta": 104.43}, "sites": [["C", "4e", 0.0144, 0.1692, 0.2617], ["C", "4e", 0.1561, 0.092, 0.4003], ["C", "4e", 0.2639, 0.6576, 0.4652], ["C", "4e", 0.3621, 0.5556, 0.609], ["H", "4e", 0.1101, 0.016, 0.8351], ["H", "4e", 0.1188, 0.097, 0.5284], ["H", "4e", 0.1697, 0.5179, 0.8639], ["H", "4e", 0.2146, 0.7455, 0.5313], ["H", "4e", 0.3124, 0.227, 0.9417], ["H", "4e", 0.3721, 0.1493, 0.3073], ["H", "4e", 0.3596, 0.7012, 0.3958], ["H", "4e", 0.4173, 0.1293, 0.5376], ["O", "4e", 0.0203, 0.2002, 0.7502], ["O", "4e", 0.3277, 0.0743, 0.0885], ["O", "4e", 0.4715, 0.6105, 0.7397], ["N", "4e", 0.1172, 0.5916, 0.337], ["N", "4e", 0.3276, 0.1659, 0.4228]], "relaxed_in": "r²SCAN+rVV10", "starting_structure": "a measured one from the Crystallography Open Database"}, "values": {"band_gap_eV": 6.05, "gap_type": "indirect", "valence_top_at": "zone-boundary point k = (0.5, 0, 0)", "conduction_bottom_at": "Γ", "least_direct_gap_eV": 6.08, "least_direct_gap_at": "near k = (0.08, 0, 0.02)", "band_gap_with_spin_orbit_eV": 6.05}, "ground_state": {"method": "r²SCAN+rVV10", "program": "dft", "energy_above_hull_meV_per_atom": 118, "band_gap_eV": 4.83, "magnetic_order": "none"}, "notes_on_the_results": {"notes": ["Spin–orbit coupling doesn't change the gap in r²SCAN on this structure, and so is taken not to change HSE06's.", "The remaining notes are on the crystal's structure and ground state.", "Its volume ends 6% smaller than in the measured structure from which it began. The calculation leaves out thermal and zero-point expansion.", "Another structure of this formula, a measured one (COD 2215317) in space group P2_1, made of separate C₄H₈O₃N₂ molecules whose atoms are bonded differently, lies 24 meV per atom below the crystal."]}, "run_times": {"this_property": ["HSE06 single point with band energies (68 atoms, 8 k-points, bands at 2 k-points): 1.7 min on 16 vCPUs (AMD EPYC).", "r²SCAN single point, 2 runs (68 atoms): 10 s (16 k-points) and 31 s (72 k-points) on 16 vCPUs (Intel Xeon).", "r²SCAN single point with band energies, 3 runs (68 atoms, 16 k-points): from 24 s (bands at 21 k-points) to 47 s (bands at 65 k-points) on 16 vCPUs, summing to 1.8 min.", "r²SCAN+SOC single point with band energies (68 atoms, 16 k-points, with a search for the band edges): 42 min on 16 vCPUs (AMD EPYC).", "Together these used 12 vCPU-hours.", "Of these, the runs added for a study of the band edges with spin–orbit coupling used 12 vCPU-hours."]}}